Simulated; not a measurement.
{"film": "amorphous In–Ga–Zn oxide (In:Ga:Zn = 3:2:1)", "defect": "one added H", "method": "Plane-wave PAW DFT in VASP 6.6.1, with the potentials In_d, Ga_d_GW, Zn, O and H, at 450 eV, in a periodic amorphous cell of about 72 metal atoms, made self-consistent at the one k-point (¼, ¼, ¼). Each run begins with a rough one in PBEsol, which in a charged cell gives a BRMIX warning, as it starts from neutral atoms. Every run is a single point at a structure that r²SCAN relaxed in our DFT code, in a cell that a learned potential had quenched. A defect's structure is a minimum from a search about one site. It needn't be the lowest there, nor its charge the stable one. The cell has one defect for about 100 O, and a uniform background cancels any charge. Its O are matched to the perfect film's by the least movement, which also names any vacant site, and a distance from the defect is from the nearest of that site and its H. r²SCAN and LAK are meta-GGAs, and HSE06 is a screened hybrid. A shift is a core electron's binding energy, as XPS sees it, less its element's mean in the perfect cell. An initial-state shift has no hole, and is that of the depth of r²SCAN's 1s level, for the metals too. A shift with the hole comes from the cost in total energy of taking an electron from one atom's O 1s, In 3d, Ga 2p or Zn 2p shell and out of the cell, while the valence electrons relax, without spin, and the atoms and the other core electrons are held. That cost less the 1s level's depth is set against its mean over eight O, or two atoms of that metal, drawn at random from the perfect cell, and the difference is added to the initial-state shift. A defect's cell is aligned with the perfect one on the levels of the half of the atoms that lie furthest from the defect. The atoms described are any hydroxyl's O, the nearest metal to any H on metal and, where electrons are trapped, the nearby metal or pair of metals whose spheres gain most s electrons in r²SCAN. Beside an H, those must also match the metals that hold the electrons in our DFT code. If that leaves no O or no metal, the most changed one is added, which is that within 4 Å whose 1s level the defect moves most, up or down. In, Ga and Zn count as bonded to O within 2.65, 2.35 and 2.5 Å, and to H within 2.45, 2.2 and 2.25, and H to O within 1.3.", "film's_making": "The film is modelled by 8 cubic, periodic and stoichiometric cells of 174 atoms, with no surface and no hydrogen of their own. A learned potential cooled each from a melt, at 10 K/ps from 1,900 to 700 K, at no pressure. r²SCAN relaxed the cells to zero pressure, though a cube keeps a shear stress of about 1 GPa, and aged them: it put a vacancy (neutral, and +2) or a proton at each O, or a hydride beside each metal atom, relaxed, undid that and relaxed again, and kept any form that was over 0.04 eV lower with no O–O or metal–metal bond. A wider search can still find lower ones. A sputtered or ALD film isn't made so, and its structure may differ.", "known_errors": "An initial-state shift can have the wrong sign beside a defect: in our first 450 or so defects, r²SCAN's hole added 0.4 to 1.0 eV at a hydroxyl, and took 0.3 to 1.0 eV from a metal with trapped electrons, 0.2 ± 0.1 from a hydride's metal and 0.1 ± 0.2 from an O beside a vacancy. Beside a charged defect that was alone, with no free carriers, the shifts would be roughly 0.2 eV higher for each positive charge and lower for each negative one, which can be 100% of them, and that isn't added. The few drawn atoms leave the zero of the shifts with a hole unsure by about 0.04 eV, or 8% of a shift of 0.5 eV. In five defects' cells, a cutoff of 600 eV or four k-points moved r²SCAN's shifts by at most 0.01 eV, or 2% of their mean size. Between gases, such shifts were within about 5% of those of PySCF with all electrons, though each metal had only two or three gases. No larger cell was tried, and no second code has repeated a film.", "lab_check": "Against hydroxyls' measured O 1s shifts in eight crystalline hydroxides and oxyhydroxides, r²SCAN's were 14% (0.16 eV) off on average, mostly too small, which passes our bar of 25%. LAK's and HSE06's were 12% off. In amorphous InGaZnO₄, ZnGa₂O₄ and ZnAl₂O₄, seven separations of O 1s from a metal's line, less the same in that metal's own oxide, were 92% (0.23 eV) off in r²SCAN, which misses that bar, though the sources themselves scatter by 0.1 to 0.3 eV. The shifts of metal–metal bonds in GaSe and InSe had the right sign and were 33% too small, but are too few for a test. No shift at a vacancy or a hydride was checked.", "series": "XPS shifts: added H atoms in amorphous In–Ga–Zn oxide (In:Ga:Zn = 3:2:1)", "cell": {"name": "cell 5, site 73", "atoms_with_no_defect": "In36 Ga24 Zn12 O102", "side_Å": 12.98, "film's_density_g/cm³": 6.15}, "charge": "+1", "hydrogen_is": "a hydroxyl", "atoms_within_4_Å_of_the_defect_or_described_below,_by_their_numbers_in_this_cell,_xyz_in_Å": "H 174: 0.00 0.00 0.00; O 146: 0.34 0.58 0.71; O 105: -1.62 -1.05 -1.10; Ga 53: 2.25 0.80 0.53; O 167: 1.27 -2.10 -0.57; Zn 62: -2.01 1.01 -1.45; In 35: -0.85 -0.21 2.55; Ga 37: -0.44 -2.52 -1.11; O 93: 2.71 0.73 -1.28; In 1: 0.23 3.16 0.48; O 148: 0.57 -1.73 2.68; O 97: -1.57 2.79 -0.57; In 32: 2.01 -2.43 1.32; O 101: -2.39 1.21 2.14; O 73: 0.96 3.00 -1.47; O 164: 2.15 2.49 1.28; O 117: -2.55 -1.41 2.06; O 133: 3.33 -0.48 1.20; Ga 42: 1.94 1.83 -2.50; O 142: 0.82 0.99 -3.68; O 134: -3.75 0.97 -0.47; Zn 70: -3.82 -0.27 1.07", "atoms": [{"line": "O 1s of atom 146", "is": "a hydroxyl's O", "neighbours_(and_how_many_O_each_metal_has)": "Ga at 1.93 Å (4 O), In at 2.33 Å (6 O), In at 2.60 Å (6 O); H at 0.973 Å", "from_the_defect_Å": 0.97, "in_the_perfect_film": "Ga at 1.86 Å (4 O), In at 2.11 Å (5 O), In at 2.20 Å (6 O)", "moved_from_there_Å": 0.3, "initial-state_shift_in_r²SCAN_eV": 1.47, "of_which_the_change_from_the_perfect_film_eV": 1.51, "shift_with_the_hole_eV": {"r²SCAN": 2.18, "LAK": 2.34, "HSE06": 2.22}}, {"line": "Ga 2p of atom 53", "is": "the most changed metal within 4 Å", "neighbours": "O at 1.80, 1.85, 1.87 and 1.93 Å; nearest metal In at 3.11 Å", "from_the_defect_Å": 2.45, "in_the_perfect_film": "O at 1.82, 1.86, 1.89 and 1.89 Å; nearest metal In at 2.96 Å", "moved_from_there_Å": 0.07, "initial-state_shift_in_r²SCAN_eV": 0.36, "of_which_the_change_from_the_perfect_film_eV": 0.34, "shift_with_the_hole_eV": {"r²SCAN": 0.42, "LAK": 0.43, "HSE06": 0.44}}], "other_atoms_within_4_Å": {"columns": "the atom (and its neighbours), its distance from the defect in Å, its initial-state shift in r²SCAN, and the change in that from the perfect film, in eV", "rows": ["O 105 (Ga2Zn) 2.23 0.40 0.10", "O 167 (InGaZn) 2.52 0.06 0.05", "Zn 62 (4 O) 2.68 0.29 0.14", "In 35 (6 O, was 5 O) 2.69 0.16 0.17", "Ga 37 (4 O) 2.79 -0.10 -0.06", "O 93 (InGa2) 3.09 0.68 0.15", "In 1 (6 O) 3.21 0.39 0.30", "O 148 (In3) 3.23 -0.17 -0.05", "O 97 (In3Zn) 3.25 -0.10 0.16", "In 32 (5 O) 3.42 0.17 -0.01", "O 101 (In3Zn2) 3.43 -0.43 0.00", "O 73 (In2Ga) 3.47 -0.15 0.11", "O 164 (In3Ga) 3.53 0.36 0.34", "O 117 (In2GaZn) 3.57 -0.16 -0.05", "O 133 (In2Ga) 3.57 0.01 0.06", "Ga 42 (4 O) 3.65 0.02 0.06", "O 142 (Ga3) 3.90 0.29 -0.03", "O 134 (In2Zn2) 3.90 0.18 0.14", "Zn 70 (5 O) 3.97 -0.20 -0.02"]}, "initial-state_shifts_in_r²SCAN_of_the_cell's_101_O_other_than_a_hydroxyl's": {"mean_change_from_the_perfect_film_of_the_12_within_4_Å_eV": 0.08, "greatest_eV": {"here": 0.87, "at_the_same_sites_in_the_perfect_film": 0.63}, "number_over_+0.8_eV": {"here": 1, "at_the_same_sites_in_the_perfect_film": 0}}, "rough_addition_to_the_shifts_beside_the_defect_if_it_were_alone,_with_no_background_or_free_carriers,_as_a_point_charge_in_the_film's_calculated_static_permittivity_eV": 0.18, "mean_seconds_for_one_hole_on_16_vCPUs,_with_the_last_two_starting_from_r²SCAN's_orbitals": {"the start in PBEsol": 359, "r²SCAN": 614, "LAK": 830, "HSE06": 3336}, "run_times": ["r²SCAN ground state, with core levels and field gradients, in VASP, 2 runs (174 to 175 atoms): 596 to 805 s each on 16 vCPUs (AMD EPYC, Intel Xeon).", "single points with a core hole in r²SCAN, then LAK, then HSE06, in VASP, 2 runs (175 atoms): 4,952 to 5,330 s each on 16 vCPUs (AMD EPYC).", "LAK ground state, with core levels and field gradients, in VASP (175 atoms): 898 s on 16 vCPUs (AMD EPYC).", "HSE06 ground state, with core levels and field gradients, in VASP (175 atoms): 3,097 s on 16 vCPUs (Intel Xeon)."]}